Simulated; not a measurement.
{"formula": "MnRhSb6", "space_group": "C2/m", "property": "relaxed structure and formation energy", "method": {"name": "r²SCAN+rVV10", "program": "dft"}, "notes": ["A learned potential took the relaxation's first steps, and DFT finished it. No distortion of lower symmetry was looked for, except any that an order of spins or orbitals brings, so the crystal may be unstable against one.", "The values with spin–orbit coupling rest on a further run, with no atom moved and the spins started along c. All the others leave it out.", "The hull is built from a list of measured and predicted phases of these elements, in the same method. Most of those were relaxed by a learned potential and then loosely by DFT, which in a few left the potential's cell as it was.", "In our tests the cohesive energies of 22 transition metals missed by 0.4 eV per atom on average, and a compound carries its elements' errors in proportion.", "The states at the Fermi level are averaged over about 0.1 eV.", "A label such as Sb1 counts that element's sites, in the structure's order.", "Our list of phases has no other structure of this formula, so none was compared.", "r²SCAN+rVV10 can give a metal moments that are too large, or that the real one lacks, and can choose the wrong order."], "values": {"formation_energy_eV_per_atom": -0.236, "energy_above_hull_meV_per_atom": 42, "cohesive_energy_eV_per_atom": 3.49, "band_gap_eV": 0.0, "states_at_fermi_level_per_eV_per_atom": 0.31, "unenhanced_sommerfeld_coefficient_mJ_per_K2_per_mol_of_atoms": 0.72, "density_g_per_cm3": 7.19, "volume_Å3_per_atom": 25.63, "magnetic_order": "antiferromagnetic", "kind_of_order_is_decided_in_this_method": true, "net_moment_μB_per_formula_unit": 0.0, "formation_energy_with_spin_orbit_eV_per_atom": -0.233, "band_gap_with_spin_orbit_eV": 0.0, "states_at_fermi_level_with_spin_orbit_per_eV_per_atom": 0.32, "dimensions_of_bonding": 3, "is_polar": false, "nearest_neighbours_Å": {"Rh–Sb": 2.62, "Mn–Sb": 2.67}, "neighbours": {"Mn": "6 Sb at 2.67 Å [octahedron, angles 83 to 97°]", "Rh": "6 Sb (2 at 2.62 and 4 at 2.63 Å) [octahedron, angles 85 to 95°]", "Sb1": "2 Mn at 2.67 Å and 2 Sb at 2.87 and 2.97 Å", "Sb2": "2 Rh at 2.63 Å and 2 Sb at 2.87 and 2.97 Å", "Sb3": "1 Rh at 2.62 Å, 1 Mn at 2.67 Å and 2 Sb at 2.88 and 2.98 Å", "Sb4": "1 Rh at 2.63 Å, 1 Mn at 2.67 Å and 2 Sb at 2.88 and 2.98 Å"}, "lowest_mixture_of_other_formulas": [{"formula": "RhSb3", "space_group": "Im-3", "share_of_atoms": 0.5, "formation_energy_eV_per_atom": -0.436, "structure_is_from": "the Materials Project"}, {"formula": "MnSb", "space_group": "P6_3/mmc", "share_of_atoms": 0.25, "formation_energy_eV_per_atom": -0.24, "structure_is_from": "the Materials Project"}, {"formula": "Sb", "share_of_atoms": 0.25}], "energy_above_that_mixture_meV_per_atom": 42}, "structure": {"cell": {"a": 13.189, "b": 9.346, "c": 9.371, "beta": 134.76}, "sites": [["Mn", "4e", 0.25, 0.25, 0], ["Rh", "4f", 0.25, 0.25, 0.5], ["Sb", "4i", 0.1535, 0, 0.807], ["Sb", "4i", 0.1639, 0, 0.5109], ["Sb", "8j", -0.0021, 0.3461, 0.6567], ["Sb", "8j", 0.1537, 0.1592, 0.1571]], "relaxed_in": "r²SCAN+rVV10", "before_relaxation": {"source": "a calculated one from the Alexandria database", "space_group": "C2/m", "cell": {"a": 13.224, "b": 9.367, "c": 9.353, "beta": 134.89}, "sites": [["Mn", "4e", 0.25, 0.25, 0], ["Rh", "4f", 0.25, 0.25, 0.5], ["Sb", "4i", 0.1611, 0, 0.8189], ["Sb", "4i", 0.1616, 0, 0.5074], ["Sb", "8j", 0.0013, 0.3445, 0.6628], ["Sb", "8j", 0.1558, 0.1617, 0.154]]}}, "notes_on_the_results": {"notes": ["The formation energy is relative to antiferromagnetic δ-Mn (lower in r²SCAN+rVV10 than its usual form), fcc Rh and rhombohedral Sb.", "The relaxed crystal is itself among the listed phases, one from Alexandria."], "on_the_method": {"known_error": "On compounds with a large volume per atom in our tests, it missed measured formation enthalpies by 0.06 eV per atom and volumes by 1.7% on average. Its competing phases and elements may have used any of our builds. Put on one zero, their energies agreed within 0.13 meV per atom in nine of ten, but about one magnetic run in fifty ended in another state."}}, "run_times": {"relaxation_and_ground_state": ["The learned potential PET-OMat, first guess at the structure, which DFT may not use (16 atoms): 11 s on 4 vCPUs (AMD EPYC).", "r²SCAN+rVV10 single point, 16 runs (spin-polarised): from 18 s (16 atoms, 3×3×3 k-mesh) to 1.8 min (32 atoms, 48 k-points, light settings) on 16 vCPUs (Intel Xeon), summing to 14 min.", "r²SCAN+rVV10 relaxation, 2 runs (16 atoms, 105 k-points, spin-polarised): 72 s (6 steps) and 2.0 min (5 steps) on 16 vCPUs (Intel Xeon).", "r²SCAN+rVV10 single point with band energies (16 atoms, 6×6×6 k-mesh, bands at 299 k-points, spin-polarised): 5.5 min on 16 vCPUs (Intel Xeon).", "r²SCAN+rVV10 single point with density of states (16 atoms, 45 k-points, 360-point k-mesh for the density of states, spin-polarised): 53 s on 16 vCPUs (Intel Xeon).", "r²SCAN+rVV10+SOC single point with density of states (16 atoms, 45 k-points, 360-point k-mesh for the density of states): 2.8 min on 16 vCPUs (Intel Xeon).", "Together these used 7.1 vCPU-hours."]}}